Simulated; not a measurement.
{"formula": "Ba12SrAu5", "space_group": "Immm", "property": "electric field gradients and quadrupole couplings", "method": {"name": "r²SCAN", "program": "dft", "known_error": "These runs use the DFT code's usual PAW data, as the ground state did."}, "notes": ["The gradients are for atoms at rest. Vzz is the tensor's principal value of largest size. A coupling is the size of eQVzz/h, for the isotope's tabulated quadrupole moment Q (Stone, IAEA, INDC(NDS)-0833, 2021). A site's number counts its element's sites in the structure's order.", "Spin–orbit coupling is left out, which can move the gradients at and beside Au. In our tests it moved some heavy elements' by next to nothing, and Bi's in Bi₂Se₃ by over half.", "The gradients are those of the magnetic state, whose order, uneven filling of the orbitals or slight distortion can give a site a gradient or an asymmetry that the structure's symmetry forbids. Where it makes a site's atoms differ, the largest is given. An NQR line leaves out the hyperfine field of that order, which would split it."], "caution": "Some of these results are doubtful; see the notes after them.", "values": {"sites": {"Ba1": {"Vzz_1e21_V_per_m2": 4.28, "asymmetry": 0.98, "isotope": "137Ba", "quadrupole_coupling_size_MHz": 24.4, "highest_NQR_line_MHz": 14.0}, "Ba2": {"Vzz_1e21_V_per_m2": -1.75, "asymmetry": 0.76, "isotope": "137Ba", "quadrupole_coupling_size_MHz": 9.99, "highest_NQR_line_MHz": 5.46}, "Ba3": {"Vzz_1e21_V_per_m2": -4.48, "asymmetry": 0.21, "isotope": "137Ba", "quadrupole_coupling_size_MHz": 25.6, "highest_NQR_line_MHz": 12.9}, "Sr": {"Vzz_1e21_V_per_m2": 2.07, "asymmetry": 0.55, "isotope": "87Sr", "quadrupole_coupling_size_MHz": 15.3, "highest_NQR_line_MHz": 2.48}, "Au1": {"Vzz_1e21_V_per_m2": -40.0, "asymmetry": 0.03, "Vzz_axis": "along a", "isotope": "197Au", "quadrupole_coupling_size_MHz": 529, "highest_NQR_line_MHz": 264}, "Au2": {"Vzz_1e21_V_per_m2": 18.8, "asymmetry": 0.06, "Vzz_axis": "along c", "isotope": "197Au", "quadrupole_coupling_size_MHz": 249, "highest_NQR_line_MHz": 125}, "Au3": {"Vzz_1e21_V_per_m2": 18.6, "asymmetry": 0.5, "Vzz_axis": "along a", "isotope": "197Au", "quadrupole_coupling_size_MHz": 247, "highest_NQR_line_MHz": 128}}}, "structure": {"cell": {"a": 11.474, "b": 12.048, "c": 12.343}, "sites": [["Ba", "8l", 0, 0.1831, 0.3088], ["Ba", "8m", 0.3213, 0, 0.1731], ["Ba", "8n", 0.1943, 0.3281, 0], ["Sr", "2a", 0, 0, 0], ["Au", "2c", 0.5, 0.5, 0], ["Au", "4h", 0, 0.3689, 0.5], ["Au", "4j", 0.5, 0, 0.3785]], "relaxed_in": "r²SCAN", "starting_structure": "a calculated one from the Alexandria database"}, "ground_state": {"method": "r²SCAN", "program": "dft", "energy_above_hull_meV_per_atom": 43, "magnetic_order": "ferromagnetic"}, "notes_on_the_results": {"notes": ["The gradient at Au1, Au2 and Au3 is less sure than the known error says. Those of linear gold(I) were 11 to 38% too small, and those of square-planar gold(III) up to 1.9 mm/s off, most of all where the measured one is near zero.", "At Ba1, Ba2, Ba3 and Sr, a coarser mesh of k-points may change the gradient by up to a quarter, or by 0.04 × 10²¹ V/m² where it is small.", "Where the asymmetry is near 1, Vzz's sign and axis say little.", "The remaining notes are on the crystal's structure and ground state.", "DFT often gives a metal weak moments that the real one lacks, so this one's may not be real."]}, "run_times": {"this_property": ["r²SCAN single point with electric field gradients (18 atoms, 6×6×6 k-mesh, spin-polarised): 5.7 min on 16 vCPUs (Intel Xeon).", "r²SCAN single point with electric field gradients on a coarser k-mesh as a check (18 atoms, 96 k-points, spin-polarised): 4.6 min on 16 vCPUs (Intel Xeon).", "Together these used 2.7 vCPU-hours."]}}